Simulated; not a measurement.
{"material": "Pm-3m LaMg(100) on P6/mmm YSi₂(10-10)", "family": "joints between two conductors", "design": {"substrate": "YSi2 P6/mmm", "film": "LaMg", "fit": 1}, "method": "One abrupt interface between two stoichiometric slabs in vacuum, at 0 K, with the film strained to the substrate. Indices are on the axes of each space group's standard setting. Each crystal was relaxed beforehand in r²SCAN+rVV10 in VASP. The learned potential PET-MAD ranked its faces and endings, and with D3 chose the arrangement, and but for magnetic metals and some other magnets set the film's thinning and inner displacements and each slab's far face, which DFT holds as they are. r²SCAN+rVV10 in our DFT code (PAW, 480 eV, dipole correction) relaxed up to 6 Å on each side of the interface, and the same atoms of each slab alone, for up to three pairs of endings. The values are those of the pair with the highest work of separation less the cost of its two cuts, which is the potential's less what the bare slabs gain in DFT.", "check_against_measurements": {"summary": "The works were compared with published values for 30 pairs. The 6 pairs of solid elements, whose values rest on estimated surface energies, were 0.27 J/m² off (root mean square), but the 24 of a metal on a carbide, nitride or boride, mostly measured as liquid drops and then raised by 28% (the median by which the solid metals' calculated surface energies exceed their liquids' measured surface tensions), were 1.3 J/m² too high on average, and their differences hardly beat predicting none (1.15 against 1.26 J/m²). The work functions of 41 faces, nearly all of elements, were 0.31 eV off, and 0.11 eV too low on average. Works between other compounds, and the distance, are unchecked. About a fifth of the library was added after this comparison: most of its magnets, ordered alloys and semimetals, every crystal of over 24 atoms, and those with Pr, Nd or a noble gas.", "properties": {"work of separation": {"bar": "missed, with an error in a change of 1.18 J/m², against a bar of 0.45 and 1.44 for predicting no change", "least_change_taken_as_resolved": "1.45 J/m²"}, "contact potential": {"bar": "missed, with an error in a change of 0.41 eV, against a bar of 0.30 and 0.82 for predicting no change", "least_change_taken_as_resolved": "0.45 eV"}}}, "warnings": ["Nothing tests how far the two crystals would react in time, or whether this interface could be grown. Other faces, endings or oxygen contents can give very different values."], "substrate": {"formula": "YSi2", "space_group": "P6/mmm", "lattice_lengths_A": [4.067, 4.067, 3.975], "face": "(10-10)", "cells_in_the_ending": 1, "outer_planes_before_relaxing": "Si, Y at 1.2 Å, Si at 2.3 Å", "on_the_relaxed_bare_face": "each element's outermost atom lies at a depth of 0.0 Å for Si and 1.1 Å for Y", "bare_work_function_eV": 4.56}, "film": {"formula": "LaMg", "space_group": "Pm-3m", "lattice_lengths_A": [3.963, 3.963, 3.963], "face": "(100)", "cells_in_the_ending": 1, "outer_planes_before_relaxing": "La, Mg at 2.0 Å", "on_the_relaxed_bare_face": "each element's outermost atom lies at a depth of 0.0 Å for La and 1.9 Å for Mg", "note": "The lattice lengths are the unstrained crystal's, and the bare levels the strained film's.", "bare_work_function_eV": 2.51}, "fit": "1 cell of LaMg(100) on 1 of YSi₂(10-10), with [001] along [0001], in 16.2 Å² and 18 atoms; the film is strained by +2.6% and +0.3% in the plane and −2.3% along its normal", "values": {"work_of_separation_J_per_m2": 2.35, "shortest_distance_across_A": 3.25, "contact_potential_eV": -2.05}, "standard_errors": {}, "definitions": {"work_of_separation_J_per_m2": "The energy to part the interface into two relaxed slabs, with the film still strained.", "shortest_distance_across_A": "The shortest distance between an atom of the substrate and one of the film.", "contact_potential_eV": "The film's work function less the substrate's, on the bare faces that join."}, "search": ["the learned potential PET-MAD, with D3's dispersion, relaxed 32 placings of 2 pairs of endings, and has a work of separation of 2.40 J/m² for this one", "YSi₂ ends, before relaxing and in one cell of its face, in Si, Y at 1.2 Å, Si at 2.3 Å", "LaMg ends, before relaxing and in one cell of its face, in La, Mg at 2.0 Å"], "other_endings": ["in the same DFT with LaMg ending in Mg, La at 2.0 Å, which ranks 0.39 J/m² behind: contact potential −1.01 eV and work of separation 1.96 J/m², with a bare work function of 3.55 eV for LaMg and Mg–Si nearest across (its joined cell's furthest atom, of Mg, moved 0.38 Å)"], "bonding": "shortest distance across 3.25 Å (La–Si, the film's atom first); contacts within 1.17 times their covalent radii and 0.7 Å of both atoms' shortest: La–Si 24.7 per nm² at 3.25–3.34 Å, La–Y 6.2 per nm² at 3.28 Å", "structure": {"cell_A": [[3.975, 0.0, 0.0], [0.0, 4.067, 0.0], [0.0, 0.0, 38.4]], "symbols": "Si Y Si Si Y Si Si Y Si Si Y Si Mg La Mg La Mg La", "substrate_atoms": 12, "positions_from_the_learned_potential_A": [[1.99, 4.06, 7.04], [0.0, 2.03, 8.13], [1.99, 4.06, 9.32], [1.99, 2.03, 10.52], [3.97, 4.07, 11.72], [1.99, 2.03, 12.84], [1.99, 4.07, 14.01], [0.0, 2.04, 15.15], [1.98, 0.01, 16.34], [2.0, 2.04, 17.6], [0.01, 0.0, 18.48], [1.89, 2.09, 20.06], [1.81, 2.11, 31.36], [3.8, 0.08, 29.43], [1.82, 2.12, 27.5], [3.8, 0.08, 25.59], [1.81, 2.11, 23.67], [3.79, 0.09, 21.65]], "relaxed_positions_A": [[1.99, 4.06, 7.04], [0.0, 2.03, 8.13], [1.99, 4.06, 9.32], [1.99, 2.03, 10.52], [3.97, 4.07, 11.72], [1.99, 2.03, 12.84], [1.99, 4.07, 14.01], [-0.0, 2.05, 15.08], [1.97, 0.04, 16.3], [1.97, 2.07, 17.62], [-0.02, 0.04, 18.44], [1.92, 2.1, 20.05], [1.85, 2.1, 31.47], [3.83, 0.07, 29.54], [1.85, 2.11, 27.61], [3.84, 0.08, 25.62], [1.86, 2.11, 23.74], [3.85, 0.09, 21.72]], "largest_force_eV_per_A": 0.024}, "run_times": ["structure search with the learned potential PET-MAD and D3 (18 atoms): 85 s on 16 vCPUs (AMD EPYC).", "r²SCAN+rVV10 relaxation of a slab in our DFT code, 3 runs (12 to 18 atoms): 34 to 67 s each on 16 vCPUs (Intel Xeon).", "r²SCAN+rVV10 single point of a slab in our DFT code, 3 runs (12 to 18 atoms): 15 to 37 s each on 16 vCPUs (AMD EPYC, Intel Xeon).", "r²SCAN+rVV10 relaxation of a slab in our DFT code, 2 runs (6 atoms): 36 to 58 s each on 16 vCPUs (Intel Xeon).", "r²SCAN+rVV10 single point of a slab in our DFT code, 2 runs (6 atoms): 29 to 30 s each on 16 vCPUs (AMD EPYC, Intel Xeon)."]}